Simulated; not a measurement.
{"formula": "Mg6NiBi2", "space_group": "P-62m", "property": "electric field gradients and quadrupole couplings", "method": {"name": "r²SCAN", "program": "our DFT code", "known_error": "In our tests on 74 crystals, 83 quadrupole couplings of various elements lay typically 10% from the measured ones, and within 25% four times in five, though small ones can be far off."}, "notes": ["The gradients are for atoms at rest. Vzz is the tensor's principal value of largest size. A coupling is the size of eQVzz/h, for the isotope's tabulated quadrupole moment Q (Stone, IAEA, INDC(NDS)-0833, 2021, and for Bi arXiv:2503.19488). A site's number counts its element's sites in the structure's order. The gradients are calculated with harder PAW data than usual, which can change the gradients at elements other than Bi by about a tenth.", "Spin–orbit coupling is left out, which can move the gradients at and beside Bi. In our tests it moved some heavy elements' by next to nothing, and Bi's in Bi₂Se₃ by over half.", "The gradient at Ni is less sure than the known error says. In our repeats of gradients over 0.3 × 10²¹ V/m² that passed our other checks, our DFT code's and VASP's sizes differed by over a quarter at 17 of 48 sites of Ni and 12 of 44 of Ir, against 4% of all others."], "caution": "Some of these results are doubtful; see the notes after them.", "structure": {"cell": {"a": 7.883, "c": 3.751}, "sites": [["Mg", "3f", 0.3472, 0, 0], ["Mg", "3g", 0.7726, 0, 0.5], ["Ni", "1a", 0, 0, 0], ["Bi", "2d", "1/3", "2/3", 0.5]], "relaxed_in": "r²SCAN", "starting_structure": "a calculated one from the Alexandria database"}, "values": {"sites": {"Mg1": {"Vzz_1e21_V_per_m2": -1.34, "asymmetry": 0.39, "isotope": "25Mg", "quadrupole_coupling_size_MHz": 6.45, "highest_NQR_line_MHz": 1.88}, "Mg2": {"Vzz_1e21_V_per_m2": -1.09, "asymmetry": 0.55, "isotope": "25Mg", "quadrupole_coupling_size_MHz": 5.25, "highest_NQR_line_MHz": 1.49}, "Ni": {"Vzz_1e21_V_per_m2": 2.55, "asymmetry": 0.0, "isotope": "61Ni", "quadrupole_coupling_size_MHz": 9.99, "highest_NQR_line_MHz": 5.0}, "Bi": {"Vzz_1e21_V_per_m2": 40.0, "asymmetry": 0.0, "Vzz_axis": "along c", "isotope": "209Bi", "quadrupole_coupling_size_MHz": 409, "highest_NQR_line_MHz": 68.1}}}, "ground_state": {"method": "r²SCAN", "program": "our DFT code", "energy_above_hull_meV_per_atom": 30, "magnetic_order": "none"}, "notes_on_the_results": {"notes": ["By Löwdin's projections, Bi's p orbital along the axis of Vzz holds 1.35 electrons, and the two across it 1.64 each on average. These counts move charge from anions to cations, so they compare only between sites with like neighbours, and to about 0.03 electron. In our tests such counts followed large changes of a gradient, but not always those of about 10%.", "At Mg1, Mg2 and Ni, a coarser mesh of k-points may change the gradient by up to a quarter, or by 0.04 × 10²¹ V/m² where it is small."]}, "run_times": {"this_property": ["Our DFT code, r²SCAN single point with electric field gradients (9 atoms, 2,662 k-points, 800 eV cutoff): 47 s on 16 vCPUs (AMD EPYC).", "Our DFT code, r²SCAN single point with electric field gradients (9 atoms, 1,088 k-points, 800 eV cutoff): 83 s on 4 vCPUs (AMD EPYC).", "Our DFT code, r²SCAN single point (9 atoms, 637 k-points): 34 s on 4 vCPUs (AMD EPYC).", "Together these used 20 vCPU-minutes."]}}